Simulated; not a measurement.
{"formula": "Ti3W", "space_group": "Fm-3m", "property": "dilute substitutional solute", "of": {"solute": "Sn"}, "method": {"name": "r²SCAN supercell, relaxed in a fixed cell and corrected for its strain", "program": "dft", "known_error": "In pure non-magnetic metals, plain r²SCAN missed 22 measured heats of solution by 0.13 eV on average and up to 0.5, 32 changes of volume by 0.6 Å³ and up to 3.8, with transition metals' the worst, and 18 bindings with a vacancy by 0.07 eV and up to 0.2, and all three heats at saturation were 0.3 to 0.7 eV too high; no compound was checked; no magnet was checked in this functional."}, "notes": ["One atom of Sn took the place of one of W or Ti in a ferromagnetic supercell of 64 atoms that repeats every 11.1 Å, and the atoms were relaxed in the fixed cell. Each of three unlike sites was calculated.", "No site between the atoms was calculated. Each relaxation kept its starting symmetry, so a lower form with less would have been missed. Zero-point motion and the entropy of vibrations are left out.", "An element's sites are numbered in the order in which the structure lists them.", "The values leave out spin–orbit coupling.", "The remaining notes are on the crystal's structure and ground state.", "r²SCAN can give a metal moments that are too large, or that the real one lacks, and can choose the wrong order."], "structure": {"cell": {"a": 6.418}, "sites": [["Ti", "4a", 0, 0, 0], ["Ti", "8c", 0.25, 0.25, 0.25], ["W", "4b", 0.5, 0.5, 0.5]], "relaxed_in": "r²SCAN", "starting_structure": "an ordered model of a disordered alloy, made by putting other elements into a structure from the Materials Project or the Crystallography Open Database and relaxing it with the learned potential PET-OMat"}, "values": {"replaces": "W", "heat_of_solution_from_its_element_eV": -2.08, "chemical_potential_of_the_replaced_atom_for_that_heat_from_its_element_eV": -0.11, "heat_of_solution_at_saturation_eV": -0.71, "change_of_volume_Å3_per_solute_atom": 9.4}, "ground_state": {"method": "r²SCAN", "program": "dft", "energy_above_hull_meV_per_atom": 81, "magnetic_order": "ferromagnetic"}, "notes_on_the_results": {"notes": ["Its heat of solution on W is −2.08 eV, counted from grey Sn (space group Fd-3m), so dissolving it gives off heat. That is for the growth of the host that favours the solute most, with a chemical potential, counted from the element at 0 K, of −0.11 eV for W, in equilibrium with elemental Ti. It would be −1.44 eV on Ti1 and −0.68 eV on Ti2, in the growth that favours each. At saturation the heat on W is −0.71 eV, with chemical potentials, counted from the elements at 0 K, of −1.37 eV for Sn and −0.11 eV for W, in equilibrium with solid Ti₃Sn (structure by analogy). That heat depends on how stable solid Ti₃Sn really is, for which only a predicted structure was used. With little or no cost even then, it may dissolve far beyond the dilute limit, or form a compound that isn't listed. The host lies 81 meV per atom above its competing phases, which set the chemical potentials. Its own atoms' are on average that much higher, and one element's may be several times that, which would shift the heats. r²SCAN puts grey tin about 0.1 eV too low beside the metal, which raises a heat that is counted from it.", "Relaxing moves the nearest atoms: 14 Ti by 0.01 to 0.14 Å outwards. By the cell's stress and the host's bulk modulus, each atom of Sn would swell the crystal by 9.4 Å³, or 57% of a mean atom's volume. For the fixed cell's strain, 0.03 eV has been taken off its energy there. The Sn has next to no moment. It changes the crystal's net moment by −0.13 μB.", "The remaining notes are on the crystal's structure and ground state.", "Another structure of this formula, one from Alexandria in space group P2_1/m, lies 12 meV per atom below the crystal."]}, "run_times": {"this_property": ["Choice of a supercell: 2 s on 16 vCPUs (AMD EPYC).", "r²SCAN single point, 3 runs (4 atoms, 3,456 k-points, spin-polarised): 10 to 15 s each on 4 vCPUs (AMD EPYC), summing to 37 s.", "r²SCAN single point, 3 runs (64 atoms, 6×6×6 k-mesh, spin-polarised): 2.1 to 4.8 min each on 16 vCPUs (AMD EPYC), summing to 9.2 min.", "r²SCAN relaxation in a fixed cell, 6 runs (64 atoms, 3×3×3 k-mesh, spin-polarised): from 46 s (4 steps) to 2.2 min (5 steps) on 16 vCPUs (AMD EPYC), summing to 8.3 min.", "Together these used 4.7 vCPU-hours.", "Its runs, timed or not, include those on the perfect crystal, but not any shared ones behind its elements' energies and its competing phases."]}}